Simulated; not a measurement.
{"formula": "KZnF3", "space_group": "Pm-3m", "property": "the elastic constants, and the bulk, shear and Young's moduli", "method": {"name": "small strains, starting from the crystal as relaxed in r²SCAN+rVV10", "program": "our DFT code", "run_in": "r²SCAN+rVV10", "as_run": ["Our DFT code strained the relaxed crystal, in r²SCAN+rVV10."], "in_general": "The cell is strained slightly along each independent direction, its atoms are relaxed, and the elastic constants are read from the stresses, in the ground state's own method and magnetic order. The moduli are Hill's means for a dense polycrystal at 0 K. They say how a perfect crystal gives at first, and nothing of when it yields or breaks. Our DFT code, VASP or ABINIT gives the forces and stresses, and our own scripts fit the constants to them. Outside our DFT code they also relax the atoms, and they correct VASP's stress for its cutoff."}, "notes": ["Our DFT code strained the relaxed crystal, in r²SCAN+rVV10."], "values": {"bulk_modulus_in_GPa": 88, "shear_modulus_in_GPa": 42, "Young's_modulus_in_GPa": 108}, "structure": {"cell": {"a": 4.027}, "sites": [["K", "1a", 0, 0, 0], ["Zn", "1b", 0.5, 0.5, 0.5], ["F", "3c", 0, 0.5, 0.5]], "relaxed_in": "r²SCAN+rVV10", "starting_structure": "a measured one from the Crystallography Open Database"}, "notes_on_the_results": {"notes": ["Elastic constants in GPa (atoms relaxed under strains of about 1%): C₁₁ = 153, C₁₂ = 56.2, C₄₄ = 37.5.", "A polycrystal, by Hill's mean: bulk modulus 88.5 GPa, shear modulus 41.5 GPa, Young's modulus 108 GPa, Poisson's ratio 0.30."]}, "run_times": {"this_calculation": ["Our DFT code, r²SCAN+rVV10 relaxation in a fixed cell for the elastic constants, 2 runs (5 atoms, 7×7×7 k-mesh, 1 step): 10 to 13 s each on 4 vCPUs."]}}